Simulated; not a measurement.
{"formula": "K3NaFeCl6", "space_group": "C2/m", "property": "Bader charges", "method": {"name": "r²SCAN+U+rVV10 (U = 2.5 eV on Fe), with Bader's analysis of the density", "program": "our DFT code", "known_error": "In our tests on over 100 crystals, our DFT code's and VASP's mean charges of an element differed by 0.01 e in the median, and by about 0.3 e at most, in perchlorates, where our DFT code's match a calculation with all the electrons."}, "notes": ["A Bader charge is not an oxidation state: in a salt it's usually smaller, and in an alloy it also counts how the atoms share the space.", "Our own script averages the atoms' charges, and gives any maximum of the density on a bond between two like atoms of a non-metal or metalloid to those atoms.", "The remaining notes are on the crystal's structure and ground state.", "In our tests on five chlorides and bromides, the gap in r²SCAN with a U was up to 1.5 eV too narrow.", "r²SCAN+U+rVV10 can choose the wrong magnetic order, or give one to a crystal that really has none.", "With a U, an order of the d orbitals can distort a crystal far more than it really does."], "structure": {"cell": {"a": 8.601, "b": 12.633, "c": 6.71, "beta": 121.99}, "sites": [["K", "2a", 0, 0, 0], ["K", "4f", 0.25, 0.25, 0.5], ["Na", "2b", 0, 0.5, 0], ["Fe", "2d", 0, 0.5, 0.5], ["Cl", "4i", 0.2214, 0, 0.5359], ["Cl", "8j", 0.1387, 0.3608, 0.8123]], "relaxed_in": "r²SCAN+U+rVV10 (U = 2.5 eV on Fe)", "starting_structure": "a calculated one from the Materials Project"}, "values": {"mean_charges_e": {"K": 0.87, "Na": 0.88, "Fe": 1.34, "Cl": -0.8}, "mean_basin_volumes_Å3": {"K": 22.0, "Na": 9.0, "Fe": 10.9, "Cl": 34.4}}, "ground_state": {"method": "r²SCAN+U+rVV10", "program": "our DFT code", "energy_above_hull_meV_per_atom": 70, "magnetic_order": "antiferromagnetic"}, "notes_on_the_results": {"notes": ["The basins leave out 5% of the cell, where the density is under 0.001 electrons per bohr³.", "The remaining notes are on the crystal's structure and ground state.", "The crystal's relaxation began in space group R-3m with 11 atoms in the primitive cell, and didn't keep that symmetry.", "The crystal lies 70 meV per atom above another structure of this formula, one from the Materials Project in space group C2/c."]}, "run_times": {"this_property": ["Our DFT code, r²SCAN+U+rVV10 single point with Bader charges (22 atoms, 75 k-points, spin-polarised): 37 s on 16 vCPUs (AMD EPYC)."]}}